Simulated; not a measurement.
{"formula": "GdNi4P2", "space_group": "P4_2/mnm", "property": "Bader charges", "method": {"name": "r²SCAN, with Bader's analysis of the density", "program": "our DFT code", "known_error": "In our tests on over 100 crystals, our DFT code's and VASP's mean charges of an element differed by 0.01 e in the median, and by about 0.3 e at most, in perchlorates, where our DFT code's match a calculation with all the electrons."}, "notes": ["A Bader charge is not an oxidation state: in a salt it's usually smaller, and in an alloy it also counts how the atoms share the space.", "Our own script averages the atoms' charges, and gives any maximum of the density on a bond between two like atoms of a non-metal or metalloid to those atoms.", "Electrons between the atoms, as in an electride, count as an atom's unless the density has a maximum there.", "The remaining notes are on the crystal's structure and ground state.", "r²SCAN can choose the wrong magnetic order in a metal."], "structure": {"cell": {"a": 7.098, "c": 3.575}, "sites": [["Gd", "2a", 0, 0, 0], ["Ni", "8i", 0.162, 0.5847, 0], ["P", "4f", 0.2791, 0.2791, 0]], "relaxed_in": "r²SCAN", "starting_structure": "a calculated one from the Open Quantum Materials Database"}, "values": {"mean_charges_e": {"Gd": 1.58, "Ni": 0.01, "P": -0.81}, "mean_basin_volumes_Å3": {"Gd": 14.9, "Ni": 11.2, "P": 15.2}}, "ground_state": {"method": "r²SCAN", "program": "our DFT code", "energy_above_hull_meV_per_atom": 17, "magnetic_order": "antiferromagnetic"}, "run_times": {"this_property": ["Our DFT code, r²SCAN single point with Bader charges (14 atoms, 504 k-points, spin-polarised): 76 s on 16 vCPUs (AMD EPYC)."]}}